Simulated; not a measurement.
{"formula": "La2ZrCo", "space_group": "Pnma", "property": "magnetic ground state among collinear orders", "method": {"name": "r²SCAN", "program": "dft", "known_error": "On metals of V to Ni other than oxides and halides in our tests, it told rightly whether a magnet has a net moment or is an antiferromagnet in 82 of 96, made strong magnets' net moments 14% too large on average, and gave moments to 13 of 22 that have no magnetic order. Its competing phases and elements may have used any of our builds. Put on one zero, their energies agreed within 0.13 meV per atom in nine of ten, but about one magnetic run in fifty ended in another state."}, "notes": ["r²SCAN puts the magnetic metals Cr, Fe and Co too low in energy beside many of their compounds, so one that has been made can seem unstable, most of all where that element is among its competing phases."], "structure": {"cell": {"a": 6.744, "b": 9.884, "c": 6.323}, "sites": [["La", "8d", 0.1858, 0.0711, 0.1764], ["Zr", "4c", 0.056, 0.25, 0.6772], ["Co", "4c", 0.3824, 0.25, 0.4845]], "relaxed_in": "r²SCAN", "starting_structure": "a guess, made by putting other elements into a known structure and scaling its cell"}, "values": {"magnetic_order": "none", "kind_of_order_is_decided_in_this_method": true, "net_moment_μB_per_formula_unit": 0.0}, "ground_state": {"method": "r²SCAN", "program": "dft", "energy_above_hull_meV_per_atom": 233}, "notes_on_the_results": {"notes": ["No lower state came from starting with parallel or opposed spins."]}}